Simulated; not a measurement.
{"formula": "Ba2YAlSe5", "space_group": "P-1", "property": "point defect", "of": {"defect": "F on Se's site", "site": ["Se", "2i", 0.008, 0.7582, 0.5057]}, "method": {"name": "r²SCAN+rVV10 supercell at one k-point, searched from several starting structures in PBEsol, corrected for its size, and set against HSE06's band edges", "program": "VASP 6.6.1, with our DFT code for the band edges and the permittivity, and pydefect 0.10.1 for the correction"}, "notes": ["Charges from +1 to −1 were calculated, in a supercell of 54 atoms whose images lie 10.6 Å apart. There, at one mean-value k-point, away from Γ, VASP relaxed twelve defect structures with PBEsol, and then, with r²SCAN+rVV10, the best at each charge that the defect held. A relaxation stops, often at its first step in the second functional, once it is predicted to gain under 4 meV more in the first or 8 meV in the second, and that gain is counted. One that runs out of steps may have up to 50 meV left. The size correction (after Kumagai and Oba) uses a static permittivity of 11.5 to 12.5 by axis. Of three sites it is on the one that is lowest at a charge of +1, by 0.29 and 0.61 eV in PBEsol. Its other charges were started only there, and on another site its levels may differ. Of the five sites that Se has, only three were calculated.", "The remaining notes are on the crystal's structure and ground state.", "The gap in r²SCAN+rVV10 is typically 20 to 30% too narrow, by our tests."], "caution": "Some of these results are doubtful; see the notes after them.", "structure": {"cell": {"a": 7.293, "b": 8.683, "c": 9.424, "alpha": 103.57, "beta": 102.9, "gamma": 107.46}, "sites": [["Ba", "2i", 0.1308, 0.4759, 0.2893], ["Ba", "2i", 0.1627, 0.991, 0.2951], ["Y", "2i", 0.4977, 0.2295, 0.998], ["Al", "2i", 0.3044, 0.3717, 0.6899], ["Se", "2i", 0.008, 0.7582, 0.5057], ["Se", "2i", 0.2037, 0.9108, 0.9453], ["Se", "2i", 0.2117, 0.4076, 0.9252], ["Se", "2i", 0.4815, 0.6499, 0.6876], ["Se", "2i", 0.488, 0.1866, 0.6852]], "relaxed_in": "r²SCAN+rVV10", "starting_structure": "a guess, made by putting other elements into another crystal's structure, and relaxing or resizing it with learned potentials"}, "values": {"host_band_gap_eV": 2.53, "stable_charges": [1, 0], "transition_levels": [{"charges": "+1/0", "above_valence_band_eV": 2.48, "below_conduction_band_eV": 0.05, "kind": "shallow donor"}], "formation_energy_with_fermi_level_at_valence_band_top_eV": {"+1": -1.12, "0": 1.36, "-1": 4.49}, "formation_energy_with_fermi_level_in_mid_gap_eV": 0.14, "growth_for_these_energies": {"favours_the_defect": "most", "chemical_potentials_from_elements_at_0_K_eV": {"F": -5.21, "Se": -2.04}, "in_equilibrium_with": ["elemental Al", "solid BaY₂Se₄ from the Materials Project", "solid BaSe from the Materials Project", "solid BaAlF₅ from the Materials Project"]}}, "ground_state": {"method": "r²SCAN+rVV10", "program": "our DFT code", "energy_above_hull_meV_per_atom": 0, "magnetic_order": "none"}, "notes_on_the_results": {"notes": ["Aligned by the mean electrostatic potential, HSE06's valence-band top lies 0.30 eV below r²SCAN+rVV10's, and its conduction-band bottom 0.17 eV above r²SCAN+rVV10's, whose gap is 2.06 eV with the supercell's settings. Unless it is said below, a deep level stays put while those edges move, so its depth changes by that edge's shift.", "The level (+1/0) is shallow: no deeper state of its electron was found by a search that began in PBEsol, and a hydrogen-like model with a calculated band mass of 0.53 free-electron masses binds it by roughly 0.05 eV. No negative state was found to be stable in the gap (though the crossing (+1/−1) lies only 0.28 eV inside the conduction band).", "At a charge of +1, it has 1 Al at 1.76 Å and 2 Ba at 2.87 to 2.94 Å, where Se had 1 Al at 2.34 Å and 4 Ba at 3.22 to 3.29 Å (of which 2 Ba are now 3.76 to 3.88 Å away), and lies 0.8 Å off the site.", "At a charge of −1 it or the atoms near it can rearrange, but the best such structure that was found misses being stable by 0.60 eV where it comes nearest: it has 1 Al at 1.89 Å and 2 Ba at 2.50 to 2.72 Å, where Se had 1 Al at 2.34 Å and 4 Ba at 3.22 to 3.29 Å (of which 2 Ba are now 3.91 to 4.30 Å away), and lies 1.2 Å off the site.", "F₂ is taken as no richer than at 1000 K and 1 bar, and all else is at 0 K. With the Fermi level less than 1.12 eV above the valence-band top its energy is below zero, so it would form until it had pushed the Fermi level back.", "Only the nearest neighbours are listed, so longer bonds may be left out. HSE06 often makes so wide a gap too narrow, by a few tenths of an eV or, in the widest, by over 2 eV, so levels may lie further from one edge or both than is given, and one just inside the true gap may be missed. The edges' error also passes into the formation energies of charged states, and of those with a shallow or localised carrier."], "on_the_method": {"known_error": "Twenty donors' levels were 0.15 eV from measured ones on average, but the seven deeper than 0.1 eV were 0.4 off and the worst 1.4; formation energies were 0.5 eV off for Schottky and Frenkel pairs, nearly all in halides, and a like calculation of neutral oxygen vacancies was 0.8 eV off."}}, "run_times": {"this_property": ["Our DFT code, r²SCAN single point (18 atoms, 24 k-points): 19 s on 4 vCPUs (AMD EPYC).", "Our DFT code, r²SCAN single point (18 atoms, 80 k-points): 17 s on 16 vCPUs (AMD EPYC).", "Our DFT code, r²SCAN single point with band energies, 3 runs (18 atoms, 24 k-points): from 10 s (bands at 14 k-points) to 22 s (bands at 93 k-points) on 16 vCPUs (AMD EPYC), summing to 44 s.", "Our DFT code, HSE06 single point with band energies (18 atoms, 24 k-points, bands at 1 k-point): 3.9 min on 32 vCPUs (Intel Xeon).", "Our DFT code, r²SCAN single point with band energies (18 atoms, 36 k-points, bands at 4 k-points): 8 s on 16 vCPUs (AMD EPYC).", "Our DFT code, r²SCAN DFPT Γ-point phonons, permittivity and Born charges with their ground state (18 atoms, 36 k-points, further k-points of its own for the field's response): 94 s on 16 vCPUs (AMD EPYC).", "pydefect, finite-size charge corrections, 17 runs: 1 to 3 s each on 4 vCPUs (AMD EPYC), summing to 29 s.", "Its runs, timed or not, include those on the perfect crystal, and any on an element, but not those behind its hull of competing phases."]}}